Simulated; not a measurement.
{"title": "Infrared bands before and after a step. SiH₂(g) → SiH₂*, at neighbouring atoms of two dimers in one row (bare Ge and bare Ge) on Si(001)-2×1", "sort": "addition to dangling bonds", "process": "epitaxy on Si from the vapour, or its doping, pretreatment or contamination", "equation": "SiH₂(g) → SiH₂*", "surface": "Si(001)-2×1: rows of dimers, eight to a cell. It is clean. The site is neighbouring atoms of two dimers in one row (Ge and Ge), which are bare. In the equation, * marks a group on the surface.", "molecules": ["silylene"], "series": [{"series": "addition to dangling bonds, as the site's atoms change (reaction: SiH₂(g) → SiH₂*; crystal: Si; face: (001)-2×1; cover of the other sites: none; site: neighbouring atoms of two dimers in one row)", "what_changes": "the site's atoms", "here": "at neighbouring atoms of two dimers in one row (bare Ge and bare Ge)"}, {"series": "addition to dangling bonds, as the site changes (reaction: SiH₂(g) → SiH₂*; crystal: Si; face: (001)-2×1; cover of the other sites: none; site's atoms: Ge and Ge)", "what_changes": "the site", "here": "at neighbouring atoms of two dimers in one row (bare Ge and bare Ge)"}, {"series": "addition to dangling bonds, as the reaction changes (crystal: Si; face: (001)-2×1; cover of the other sites: none; at neighbouring atoms of two dimers in one row (bare Ge and bare Ge))", "what_changes": "the reaction", "here": "SiH₂(g) → SiH₂*"}], "method": {"structures": "The slab has 7 atomic layers, and was built at the bulk's r²SCAN+rVV10 lattice constants. Its lowest two layers are held, as is the underside's ending of H. The top's reconstruction and cover were chosen, and weren't tested against others. A learned potential (or in a few steps a rule) proposed the step's product, and r²SCAN+rVV10 in our DFT code relaxed it and the surface before the step. Lower forms may exist. The periodic cell is 15.37 by 15.37 Å at 90°, with about 10 Å of vacuum along z. For this record each method relaxed all but the 64 held atoms again, in that same cell, by our quasi-Newton optimiser on VASP's forces, to 0.015 eV/Å unless a doubt says otherwise.", "dft": "Plane-wave PAW DFT in VASP 6.6.1, with a cutoff of 520 eV, the single k-point (0.25, 0.25), Gaussian smearing of 0.02 eV, a dipole correction, and no spin unless a note says so. A value is r²SCAN+rVV10's unless it names another method.", "vibrations": "Each method's force constants are from central differences of its forces, at ±0.03 Å, or ±0.015 Å for an H on C, N, O, F or another H. Only the atoms whose positions are listed move: the added and the reacting groups, some other groups whose bond to H the step stretches, shortens or turns, and some of the atoms that hold them. The others are held in place, and atoms that a translation of the slab relates share their constants.", "bands": "A band gathers nearby modes with one assignment, and gives their summed intensity and their mean wavenumber, weighted by the intensities of r²SCAN+rVV10's modes. Another method's modes, and those with every moving H replaced by D, are matched by overlap, and left out where that is poor. Modes under 300 cm⁻¹ aren't given, nor the slab's own, nor most that are dark because like groups move out of phase. A band's coupling is the kinetic energy that the held neighbours would have as free masses, as a share of its own. It's stated from 4%, where the band is less sure, and the band is left out from 8%, or from 30% for a ligand's own motion. Some that are given still lie among the slab's own phonons, and would mix with them.", "assignments": "Our code makes the assignments, by each bond's share of the potential energy and the bends' kinetic energies. Shares are rough for bends, and for bonds in a ring or a bridge, so a name with a share under half is unsure too. “On” lists a group's bonded neighbours, and a dash says nothing of a bond's order. Symmetric and antisymmetric compare a bridge's bonds to like atoms, and otherwise the like bonds of the atom that is named first. A force constant is the Cartesian one between the bond's two atoms, along the bond, and not a valence one.", "intensities": "An intensity is the usual double-harmonic one, per mole of cells, for only the named directions of the field. The normal one is from the slope of the whole cell's dipole, so it includes the slab's screening, and is that for a field in the vacuum. That slope is found from the forces in fields of ±0.1 V/Å. The in-plane one sums both directions, from PBEsol's Born charges by perturbation theory, with no dipole correction. These are rough on so few k-points, and what their sum misses zero by is taken off the slab's own heavy atoms. ", "anharmonicity": "“With anharmonicity” is an estimate for stretches of H, which takes each bond as a Morse oscillator whose exponent is from DFT's forces at ±0.06 Å, with one exponent for all of a carbon's H. It's rough for hydrogen-bonded groups."}, "known_errors": ["Against 31 measured bands of groups on semiconductors, r²SCAN+rVV10's wavenumbers (with anharmonicity for stretches of H, and otherwise harmonic) are a median 0.6% off, or 12 cm⁻¹, with 12 too high. 30 are within 6%, and the worst is 7% off. Of 23 differences of 20 cm⁻¹ or more between like bands, 23 have the right sign, and their median error is 30%. That passed our marks, which were a median of 2.5%, nine in ten within 6%, four signs in five, and differences to 50%.", "Intensities weren't checked on surfaces. In 21 measured bands of 8 small gases, r²SCAN+rVV10's are a median 18% off, and lie between 0.7 and 1.6 times the measured ones, which are themselves unsure by 10 to 20%.", "On 10 structures, letting one more shell of atoms move moved the bands above 1200 cm⁻¹ by a median of under 0.1% (at most 0.9%), and moved or split the lower ones by a median 0.7% (at most 7.4%). The former's intensities of over 10 km/mol changed by a median of under 1% (at most 87%).", "On 10 structures, a cutoff of 800 eV with finer grids (or on a metal a finer k-mesh and semicore shells) moved the bands above 1200 cm⁻¹ by a median 0.4% (at most 0.9%), and moved or split the lower ones by a median 0.2% (at most 2.1%). The former's intensities of over 10 km/mol changed by a median 3% (at most 25%).", "Wavenumbers are unscaled, and are for this one structure at rest, with its periodic images moving in phase. Overtones, Fermi resonances, line widths, temperature, other conformers and sites, and coupling to groups that are held are all left out."], "after_the_step": {"moving_atoms": "Ge₂SiH₂", "modes_given": "7 of 15", "bands": [{"assignment": "antisymmetric Si–H stretch of SiH₂ on two Ge", "at": "Si145", "modes": 1, "harmonic_per_cm": {"r²SCAN+rVV10": 2181, "rev-vdW-DF2": 2104, "PBEsol": 2107}, "with_anharmonicity_per_cm": 2100, "harmonic_with_D_per_cm": 1577, "normal_intensity_km_per_mol": {"r²SCAN+rVV10": 31, "rev-vdW-DF2": 35, "PBEsol": 28}, "in_plane_intensity_km_per_mol": {"PBEsol": 30}, "bond_Å": {"r²SCAN+rVV10": 1.49, "rev-vdW-DF2": 1.503, "PBEsol": 1.507}, "force_constant_eV_per_Å2": 16.4}, {"assignment": "symmetric Si–H stretch of SiH₂ on two Ge", "at": "Si145", "modes": 1, "harmonic_per_cm": {"r²SCAN+rVV10": 2154, "rev-vdW-DF2": 2074, "PBEsol": 2077}, "with_anharmonicity_per_cm": 2074, "harmonic_with_D_per_cm": 1541, "normal_intensity_km_per_mol": {"r²SCAN+rVV10": 33, "rev-vdW-DF2": 30, "PBEsol": 29}, "in_plane_intensity_km_per_mol": {"PBEsol": 150}, "bond_Å": {"r²SCAN+rVV10": 1.491, "rev-vdW-DF2": 1.504, "PBEsol": 1.507}, "force_constant_eV_per_Å2": 16.3}, {"assignment": "scissor of SiH₂ on two Ge", "at": "Si145", "modes": 1, "harmonic_per_cm": {"r²SCAN+rVV10": 908, "rev-vdW-DF2": 876, "PBEsol": 856}, "harmonic_with_D_per_cm": 657, "normal_intensity_km_per_mol": {"r²SCAN+rVV10": 50, "rev-vdW-DF2": 47, "PBEsol": 44}, "in_plane_intensity_km_per_mol": {"PBEsol": 170}}, {"assignment": "wag of SiH₂ on two Ge", "at": "Si145", "modes": 1, "harmonic_per_cm": {"r²SCAN+rVV10": 636, "rev-vdW-DF2": 602, "PBEsol": 594}, "harmonic_with_D_per_cm": 473, "normal_intensity_km_per_mol": {"r²SCAN+rVV10": 0.1, "rev-vdW-DF2": 0.1, "PBEsol": 0.1}, "in_plane_intensity_km_per_mol": {"PBEsol": 520}}, {"assignment": "twist of SiH₂ on two Ge", "at": "Si145", "modes": 1, "harmonic_per_cm": {"r²SCAN+rVV10": 571, "rev-vdW-DF2": 539, "PBEsol": 538}, "harmonic_with_D_per_cm": 406, "normal_intensity_km_per_mol": {"r²SCAN+rVV10": 0.0, "rev-vdW-DF2": 0.1, "PBEsol": 0.0}, "in_plane_intensity_km_per_mol": {"PBEsol": 5.7}}, {"assignment": "rock of SiH₂ on two Ge", "at": "Si145", "modes": 1, "harmonic_per_cm": {"r²SCAN+rVV10": 401, "rev-vdW-DF2": 378, "PBEsol": 372}, "harmonic_with_D_per_cm": 314, "normal_intensity_km_per_mol": {"r²SCAN+rVV10": 0.5, "rev-vdW-DF2": 0.5, "PBEsol": 0.5}, "in_plane_intensity_km_per_mol": {"PBEsol": 1.5}}, {"assignment": "symmetric Ge–Si stretch of SiH₂ on two Ge", "at": "Si145", "coupling_percent": 7, "modes": 1, "harmonic_per_cm": {"r²SCAN+rVV10": 312, "rev-vdW-DF2": 297, "PBEsol": 306}, "harmonic_with_D_per_cm": 304, "normal_intensity_km_per_mol": {"r²SCAN+rVV10": 0.4, "rev-vdW-DF2": 0.2, "PBEsol": 0.2}, "in_plane_intensity_km_per_mol": {"PBEsol": 5.7}, "bond_Å": {"r²SCAN+rVV10": 2.452, "rev-vdW-DF2": 2.471, "PBEsol": 2.45}, "force_constant_eV_per_Å2": 5.8}], "agreement": "rev-vdW-DF2's wavenumbers lie a mean 4.6% below r²SCAN+rVV10's, and it agrees on the order of 4 of 4 pairs of bands 20 to 200 cm⁻¹ apart. PBEsol's wavenumbers lie a mean 4.9% below r²SCAN+rVV10's, and it agrees on the order of 4 of 4 pairs of bands 20 to 200 cm⁻¹ apart.", "positions_Å": "Ge11 8.48 7.86 13.78; Ge15 8.34 11.35 13.79; Si145 7.63 9.56 15.32; H146 8.03 9.65 16.75; H147 6.14 9.64 15.24"}, "difference_spectrum": {"about": "r²SCAN+rVV10's harmonic spectrum of the moving groups alone, after the step less before, for a field along the normal, with Gaussian lines 20 cm⁻¹ wide at half height. These are its largest peaks above 970 cm⁻¹ that come from the bands given, each as the km/mol of one line of the same height. A band that only shifts makes a loss beside a gain, though one of the two can be too low or too weak to be listed. Gases aren't included. Nor are any groups that were held, whose intensities can change by as much or more, as an adsorbate screens or turns them.", "peaks": [{"per_cm": 2181, "gain": 32, "mostly": "antisymmetric Si–H stretch of SiH₂ on two Ge"}, {"per_cm": 2154, "gain": 33, "mostly": "symmetric Si–H stretch of SiH₂ on two Ge"}]}, "notes": ["No bands were calculated before the step, where the reacting site has only bare atoms."], "run_times": ["r²SCAN+rVV10 relaxation in VASP, after a rough warm-up in PBEsol (147 atoms): 882 s on 32 vCPUs (AMD EPYC).", "r²SCAN+rVV10 force constants and dipole derivatives by finite differences in VASP, after a rough warm-up in PBEsol, 2 runs (147 atoms): 2,439 to 10,837 s each on 32 vCPUs (AMD EPYC).", "r²SCAN+rVV10 forces in two fields along the normal in VASP, after a rough warm-up in PBEsol (147 atoms): 1,370 s on 32 vCPUs (AMD EPYC).", "rev-vdW-DF2 relaxation in VASP, after a rough warm-up in PBEsol (147 atoms): 1,669 s on 16 vCPUs (AMD EPYC).", "rev-vdW-DF2 force constants and dipole derivatives by finite differences in VASP, after a rough warm-up in PBEsol (147 atoms): 15,538 s on 16 vCPUs (AMD EPYC).", "rev-vdW-DF2 forces in two fields along the normal in VASP, after a rough warm-up in PBEsol (147 atoms): 871 s on 16 vCPUs (AMD EPYC).", "PBEsol relaxation in VASP, after a rough warm-up in PBEsol (147 atoms): 939 s on 16 vCPUs (Intel Xeon).", "PBEsol force constants and dipole derivatives by finite differences in VASP, after a rough warm-up in PBEsol (147 atoms): 5,971 s on 16 vCPUs (AMD EPYC).", "PBEsol Born charges by perturbation theory in VASP, after a rough warm-up in PBEsol (147 atoms): 5,256 s on 16 vCPUs (AMD EPYC).", "PBEsol forces in two fields along the normal in VASP, after a rough warm-up in PBEsol (147 atoms): 1,147 s on 16 vCPUs (AMD EPYC)."]}